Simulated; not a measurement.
{"formula": "BaF2", "space_group": "Fm-3m", "property": "the elastic constants, and the bulk, shear and Young's moduli", "method": {"name": "small strains, starting from the crystal as relaxed in r²SCAN+D3", "program": "our DFT code", "run_in": "r²SCAN+D3", "as_run": ["Our DFT code strained the relaxed crystal, in r²SCAN+D3."], "in_general": "The cell is strained slightly along each independent direction, its atoms are relaxed, and the elastic constants are read from the stresses, in the ground state's own method and magnetic order. The moduli are Hill's means for a dense polycrystal at 0 K. They say how a perfect crystal gives at first, and nothing of when it yields or breaks. Our DFT code, VASP or ABINIT gives the forces and stresses, and our own scripts fit the constants to them. Outside our DFT code they also relax the atoms, and they correct VASP's stress for its cutoff."}, "notes": ["Our DFT code strained the relaxed crystal, in r²SCAN+D3."], "structure": {"cell": {"a": 6.177}, "sites": [["Ba", "4a", 0, 0, 0], ["F", "8c", 0.25, 0.25, 0.25]], "relaxed_in": "r²SCAN+D3", "starting_structure": "a measured one from the Crystallography Open Database"}, "values": {"bulk_modulus_in_GPa": 63, "shear_modulus_in_GPa": 26, "Young's_modulus_in_GPa": 68}, "notes_on_the_results": {"notes": ["Elastic constants in GPa (atoms relaxed under strains of about 1%): C₁₁ = 95.5, C₁₂ = 46.2, C₄₄ = 26.5.", "A polycrystal, by Hill's mean: bulk modulus 62.6 GPa, shear modulus 25.8 GPa, Young's modulus 68.0 GPa, Poisson's ratio 0.32."]}, "run_times": {"this_calculation": ["Our DFT code, r²SCAN+D3 relaxation in a fixed cell for the elastic constants, 2 runs (3 atoms, 7×7×7 k-mesh, 3 steps): 7 to 8 s each on 4 vCPUs (Intel Xeon)."]}}